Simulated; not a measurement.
{"series": "AlN with 4 Zn on cation sites and 4 Si on cation sites, in a cell of 48 formula units, as a film", "what_changes": "the strain", "about": "These values are gathered from the members' own records, and the series may have further members that aren't given here. A pair of members is compared in the methods that have both. The methods disagree on it if two put it in opposite orders, each by more than any stated margin, and it's otherwise too close to tell if one is within that margin. Signs are counted likewise. A percentage is null where the mean size is within the margin. Agreement between methods doesn't show that they're right.", "quantities": [{"quantity": "the wurtzite phase's gap, in eV", "methods_and_checks": ["DFT, from structures that the learned potential PET-MAD proposed. Each semilocal functional has its own relaxations, and any other method is a single point on those of r²SCAN+rVV10. A film is a bulk cell, strained from its own composition's stress-free wurtzite phase. The gap counts a defect's level. The nearest checks against measurements follow. The HSE06 gap, against AlScN, AlBN, AlYN and ZnMgO films: 12% off on 13 values (mark 10%); the changes are 39% off; 7 of 8 go the right way. This missed our marks."], "members": [{"member": "-3%", "r²SCAN+rVV10": 4.02, "r²SCAN": 4.03, "PBEsol": 3.33, "LDA": 3.54, "HSE06": 4.87}, {"member": "-2%", "r²SCAN+rVV10": 4.0, "r²SCAN": 4.01, "PBEsol": 3.32, "LDA": 3.56, "HSE06": 4.86}, {"member": "-1%", "r²SCAN+rVV10": 3.96, "r²SCAN": 3.97, "PBEsol": 3.29, "LDA": 3.54, "HSE06": 4.81}, {"member": "0%", "r²SCAN+rVV10": 3.85, "r²SCAN": 3.86, "PBEsol": 3.2, "LDA": 3.44, "HSE06": 4.69}, {"member": "1%", "r²SCAN+rVV10": 3.7, "r²SCAN": 3.71, "PBEsol": 3.06, "LDA": 3.3, "HSE06": 4.54}, {"member": "2%", "r²SCAN+rVV10": 3.55, "r²SCAN": 3.56, "PBEsol": 2.91, "LDA": 3.15, "HSE06": 4.37}, {"member": "3%", "r²SCAN+rVV10": 3.4, "r²SCAN": 3.41, "PBEsol": 2.76, "LDA": 3.0, "HSE06": 4.21}], "agreement": {"margin": 0.03, "all methods": {"on_each_member's_sign": {"agree": 7, "disagree": 0}, "on_each_pair's_order": {"agree": 18, "disagree": 0, "too_close_to_tell": 3}}, "r²SCAN against r²SCAN+rVV10": {"on_each_member's_sign": {"agree": 7, "disagree": 0}, "on_each_pair's_order": {"agree": 20, "disagree": 0, "too_close_to_tell": 1}, "mean_difference": 0.01, "mean_absolute_difference_as_percent_of_the_mean_size": 0.3, "mean_absolute_difference_in_changes_between_members_as_percent_of_their_mean_size": 0.0}, "PBEsol against r²SCAN+rVV10": {"on_each_member's_sign": {"agree": 7, "disagree": 0}, "on_each_pair's_order": {"agree": 19, "disagree": 0, "too_close_to_tell": 2}, "mean_difference": -0.659, "mean_absolute_difference_as_percent_of_the_mean_size": 17.4, "mean_absolute_difference_in_changes_between_members_as_percent_of_their_mean_size": 8.6}, "LDA against r²SCAN+rVV10": {"on_each_member's_sign": {"agree": 7, "disagree": 0}, "on_each_pair's_order": {"agree": 18, "disagree": 0, "too_close_to_tell": 3}, "mean_difference": -0.421, "mean_absolute_difference_as_percent_of_the_mean_size": 11.1, "mean_absolute_difference_in_changes_between_members_as_percent_of_their_mean_size": 11.3}, "HSE06 against r²SCAN+rVV10": {"on_each_member's_sign": {"agree": 7, "disagree": 0}, "on_each_pair's_order": {"agree": 20, "disagree": 0, "too_close_to_tell": 1}, "mean_difference": 0.839, "mean_absolute_difference_as_percent_of_the_mean_size": 22.2, "mean_absolute_difference_in_changes_between_members_as_percent_of_their_mean_size": 7.3}}}, {"quantity": "the barrier to uniform reversal by the layered hexagonal structure, in meV per formula unit", "methods_and_checks": ["DFT, from structures that the learned potential PET-MAD proposed. Each semilocal functional has its own relaxations, and any other method is a single point on those of r²SCAN+rVV10. A film is a bulk cell, strained from its own composition's stress-free wurtzite phase. A barrier is its top over the starting state, so it leaves out the larger climb from any lower structure on the way. Barriers have no measured values. The nearest checks against measurements follow, for r²SCAN+rVV10. The steepest slope of a uniform reversal's energy against its polarisation, in stress-free cells, against alloy films' coercive fields: 4.0 times as large on 9 values (mark 50%). This missed our marks. In clamped AlScN it's 6 times. Films switch by nuclei and moving walls. That slope's relative changes, against those of coercive fields: the changes are 39% off; 12 of 14 go the right way. This met our marks."], "members": [{"member": "-3%", "r²SCAN+rVV10": 691.0, "r²SCAN": 685.3, "PBEsol": 650.9, "LDA": 672.0, "HSE06": 688.5}, {"member": "-2%", "r²SCAN+rVV10": 611.3, "r²SCAN": 610.5, "PBEsol": 569.4, "LDA": 586.3, "HSE06": 608.7}, {"member": "-1%", "r²SCAN+rVV10": 532.0, "r²SCAN": 534.1, "PBEsol": 490.4, "LDA": 503.3, "HSE06": 529.9}, {"member": "0%", "r²SCAN+rVV10": 456.0, "r²SCAN": 460.1, "PBEsol": 415.5, "LDA": 424.8, "HSE06": 454.4}, {"member": "1%", "r²SCAN+rVV10": 383.6, "r²SCAN": 389.4, "PBEsol": 345.0, "LDA": 351.1, "HSE06": 382.6}, {"member": "2%", "r²SCAN+rVV10": 314.7, "r²SCAN": 321.8, "PBEsol": 278.6, "LDA": 281.7, "HSE06": 314.4}, {"member": "3%", "r²SCAN+rVV10": 249.1, "r²SCAN": 257.2, "PBEsol": 215.8, "LDA": 216.3, "HSE06": 249.5}], "agreement": {"margin": 2.0, "all methods": {"on_each_member's_sign": {"agree": 7, "disagree": 0}, "on_each_pair's_order": {"agree": 21, "disagree": 0}}, "r²SCAN against r²SCAN+rVV10": {"on_each_member's_sign": {"agree": 7, "disagree": 0}, "on_each_pair's_order": {"agree": 21, "disagree": 0}, "mean_difference": 2.96, "mean_absolute_difference_as_percent_of_the_mean_size": 1.0, "mean_absolute_difference_in_changes_between_members_as_percent_of_their_mean_size": 2.9}, "PBEsol against r²SCAN+rVV10": {"on_each_member's_sign": {"agree": 7, "disagree": 0}, "on_each_pair's_order": {"agree": 21, "disagree": 0}, "mean_difference": -38.9, "mean_absolute_difference_as_percent_of_the_mean_size": 8.4, "mean_absolute_difference_in_changes_between_members_as_percent_of_their_mean_size": 1.9}, "LDA against r²SCAN+rVV10": {"on_each_member's_sign": {"agree": 7, "disagree": 0}, "on_each_pair's_order": {"agree": 21, "disagree": 0}, "mean_difference": -28.9, "mean_absolute_difference_as_percent_of_the_mean_size": 6.2, "mean_absolute_difference_in_changes_between_members_as_percent_of_their_mean_size": 3.0}, "HSE06 against r²SCAN+rVV10": {"on_each_member's_sign": {"agree": 7, "disagree": 0}, "on_each_pair's_order": {"agree": 21, "disagree": 0}, "mean_difference": -1.39, "mean_absolute_difference_as_percent_of_the_mean_size": 0.3, "mean_absolute_difference_in_changes_between_members_as_percent_of_their_mean_size": 0.7}}}, {"quantity": "the barrier on the lowest free path found, in meV per formula unit", "methods_and_checks": ["DFT, from structures that the learned potential PET-MAD proposed. Each semilocal functional has its own relaxations, and any other method is a single point on those of r²SCAN+rVV10. A film is a bulk cell, strained from its own composition's stress-free wurtzite phase. A barrier is its top over the starting state, so it leaves out the larger climb from any lower structure on the way. On a free path the rows of atoms needn't reverse in step, so its barrier depends on the cell's size. The main method is r²SCAN+rVV10. The other methods have only the saddle that is highest in the main one. Barriers have no measured values. The nearest checks against measurements follow, for r²SCAN+rVV10. The steepest slope of a uniform reversal's energy against its polarisation, in stress-free cells, against alloy films' coercive fields: 4.0 times as large on 9 values (mark 50%). This missed our marks. In clamped AlScN it's 6 times. Films switch by nuclei and moving walls. That slope's relative changes, against those of coercive fields: the changes are 39% off; 12 of 14 go the right way. This met our marks."], "members": [{"member": "-3%", "r²SCAN+rVV10": 97.5, "r²SCAN": 92.6, "PBEsol": 95.8, "LDA": 100.4, "HSE06": 92.9}, {"member": "-2%", "r²SCAN+rVV10": 95.1, "r²SCAN": 90.9, "PBEsol": 91.9, "LDA": 96.1, "HSE06": 90.4}, {"member": "-1%", "r²SCAN+rVV10": 94.2, "r²SCAN": 90.1, "PBEsol": 91.1, "LDA": 95.2, "HSE06": 90.4}, {"member": "0%", "r²SCAN+rVV10": 90.7, "r²SCAN": 87.0, "PBEsol": 87.4, "LDA": 91.2, "HSE06": 87.3}, {"member": "1%", "r²SCAN+rVV10": 86.1, "r²SCAN": 82.3, "PBEsol": 83.6, "LDA": 87.2, "HSE06": 82.4}, {"member": "2%", "r²SCAN+rVV10": 82.2, "r²SCAN": 78.8, "PBEsol": 79.4, "LDA": 82.8, "HSE06": 78.9}, {"member": "3%", "r²SCAN+rVV10": 78.2, "r²SCAN": 75.7, "PBEsol": 73.9, "LDA": 76.6, "HSE06": 75.3}], "agreement": {"margin": 2.0, "all methods": {"on_each_member's_sign": {"agree": 7, "disagree": 0}, "on_each_pair's_order": {"agree": 19, "disagree": 0, "too_close_to_tell": 2}}, "r²SCAN against r²SCAN+rVV10": {"on_each_member's_sign": {"agree": 7, "disagree": 0}, "on_each_pair's_order": {"agree": 19, "disagree": 0, "too_close_to_tell": 2}, "mean_difference": -3.8, "mean_absolute_difference_as_percent_of_the_mean_size": 4.3, "mean_absolute_difference_in_changes_between_members_as_percent_of_their_mean_size": 10.0}, "PBEsol against r²SCAN+rVV10": {"on_each_member's_sign": {"agree": 7, "disagree": 0}, "on_each_pair's_order": {"agree": 20, "disagree": 0, "too_close_to_tell": 1}, "mean_difference": -2.99, "mean_absolute_difference_as_percent_of_the_mean_size": 3.3, "mean_absolute_difference_in_changes_between_members_as_percent_of_their_mean_size": 10.7}, "LDA against r²SCAN+rVV10": {"on_each_member's_sign": {"agree": 7, "disagree": 0}, "on_each_pair's_order": {"agree": 20, "disagree": 0, "too_close_to_tell": 1}, "mean_difference": 0.786, "mean_absolute_difference_as_percent_of_the_mean_size": 1.4, "mean_absolute_difference_in_changes_between_members_as_percent_of_their_mean_size": 16.4}, "HSE06 against r²SCAN+rVV10": {"on_each_member's_sign": {"agree": 7, "disagree": 0}, "on_each_pair's_order": {"agree": 20, "disagree": 0, "too_close_to_tell": 1}, "mean_difference": -3.77, "mean_absolute_difference_as_percent_of_the_mean_size": 4.2, "mean_absolute_difference_in_changes_between_members_as_percent_of_their_mean_size": 9.2}}}, {"quantity": "the polarisation that reverses by the layered hexagonal structure, in μC/cm²", "methods_and_checks": ["DFT, from structures that the learned potential PET-MAD proposed. Each semilocal functional has its own relaxations, and any other method is a single point on those of r²SCAN+rVV10. A film is a bulk cell, strained from its own composition's stress-free wurtzite phase. The nearest checks against measurements follow, for r²SCAN+rVV10. The polarisation, against the remanent one of AlScN, AlBN, AlYN, AlGdN, GaScN and ZnMgO films: 7% off on 15 values (mark 10%); the changes are 37% off; 6 of 6 go the right way. This met our marks."], "members": [{"member": "-3%", "r²SCAN+rVV10": 151.2, "r²SCAN": 150.6, "PBEsol": 150.5, "LDA": 153.2}, {"member": "-2%", "r²SCAN+rVV10": 146.1, "r²SCAN": 145.6, "PBEsol": 145.4, "LDA": 147.9}, {"member": "-1%", "r²SCAN+rVV10": 141.2, "r²SCAN": 140.8, "PBEsol": 140.4, "LDA": 142.7}, {"member": "0%", "r²SCAN+rVV10": 136.5, "r²SCAN": 136.2, "PBEsol": 135.5, "LDA": 137.7}, {"member": "1%", "r²SCAN+rVV10": 131.9, "r²SCAN": 131.7, "PBEsol": 130.7, "LDA": 132.8}, {"member": "2%", "r²SCAN+rVV10": 127.4, "r²SCAN": 127.3, "PBEsol": 126.0, "LDA": 127.9}, {"member": "3%", "r²SCAN+rVV10": 122.9, "r²SCAN": 122.9, "PBEsol": 121.2, "LDA": 123.0}], "agreement": {"margin": 0.3, "all methods": {"on_each_member's_sign": {"agree": 7, "disagree": 0}, "on_each_pair's_order": {"agree": 21, "disagree": 0}}, "r²SCAN against r²SCAN+rVV10": {"on_each_member's_sign": {"agree": 7, "disagree": 0}, "on_each_pair's_order": {"agree": 21, "disagree": 0}, "mean_difference": -0.3, "mean_absolute_difference_as_percent_of_the_mean_size": 0.2, "mean_absolute_difference_in_changes_between_members_as_percent_of_their_mean_size": 2.1}, "PBEsol against r²SCAN+rVV10": {"on_each_member's_sign": {"agree": 7, "disagree": 0}, "on_each_pair's_order": {"agree": 21, "disagree": 0}, "mean_difference": -1.07, "mean_absolute_difference_as_percent_of_the_mean_size": 0.8, "mean_absolute_difference_in_changes_between_members_as_percent_of_their_mean_size": 3.6}, "LDA against r²SCAN+rVV10": {"on_each_member's_sign": {"agree": 7, "disagree": 0}, "on_each_pair's_order": {"agree": 21, "disagree": 0}, "mean_difference": 1.14, "mean_absolute_difference_as_percent_of_the_mean_size": 0.8, "mean_absolute_difference_in_changes_between_members_as_percent_of_their_mean_size": 6.8}}}]}